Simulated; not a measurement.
{"formula": "Sr3SnO", "space_group": "Pm-3m", "property": "point defect", "of": {"defect": "Mn on Sr's site"}, "method": {"name": "HSE06 supercell at one k-point, with the atoms held where r²SCAN+rVV10 left them after a search in PBEsol, and corrected for its size", "program": "VASP 6.6.1, with our DFT code for the band gap and the permittivities, and pydefect 0.10.1 for the correction", "known_error": "Twelve levels of V to Ni in five semiconductors, none an oxide or halide, lay 0.2 eV too near the valence band on average and up to 0.75; those tests had no host whose gap r²SCAN closes."}, "notes": ["Where Mn has a partly filled d or f shell, its levels are less sure, since its structures and spins are r²SCAN's, and a hybrid too can misplace such a shell.", "The values leave out spin–orbit coupling."], "caution": "Some of these results are doubtful; see the notes after them.", "structure": {"cell": {"a": 5.121}, "sites": [["Sr", "3c", 0, 0.5, 0.5], ["Sn", "1a", 0, 0, 0], ["O", "1b", 0.5, 0.5, 0.5]], "relaxed_in": "r²SCAN+rVV10", "starting_structure": "a calculated one from the Materials Project"}, "values": {"host_band_gap_eV": 0.16, "stable_charges": [0], "transition_levels": []}, "ground_state": {"method": "r²SCAN+rVV10", "program": "our DFT code", "energy_above_hull_meV_per_atom": 0, "magnetic_order": "none"}, "notes_on_the_results": {"notes": ["Charges from +3 to −1 were calculated, in a supercell of 50 atoms whose images lie 11.5 Å apart. There, at one mean-value k-point, away from Γ, VASP relaxed 24 defect structures with PBEsol, and then, with r²SCAN+rVV10, the best at each charge that the defect held. A relaxation stops, often at its first step in the second functional, once it is predicted to gain under 4 meV more in the first or 8 meV in the second, and that gain is counted. One that runs out of steps may have up to 50 meV left. The size correction (after Kumagai and Oba) uses a static permittivity of 47, from our DFT code's perturbation theory with r²SCAN. That functional gives this crystal next to no gap, so the permittivity is a rough one, from a coarse k-mesh that avoids the points of high symmetry.", "VASP then ran HSE06 on two of the defect's structures and on the perfect cell, with the atoms held. Those are the states that were stable in r²SCAN or might become so, and the hybrid hasn't tested any other charge. The valence-band top is the perfect cell's highest level, moved by r²SCAN's step from its k-point to the true top, and the gap of 0.2 eV is HSE06's by our DFT code.", "The defect is neutral at every Fermi level, with no level found in the gap. No positive state was found to be stable in the gap. No negative state was found to be stable in the gap.", "Counting from the valence-band top, the study from r²SCAN+rVV10's energies, in the same gap, has no level in the gap.", "At a charge of 0, with five unpaired electrons and 97% of the atoms' spin on one Mn, it has 2 O at 2.06 Å and 4 Sn at 3.68 Å, where Sr had 2 O at 2.56 Å and 4 Sn at 3.62 Å.", "In HSE06 some of the charge is in a band at a charge of −1, so that state is left out.", "Places off the site weren't searched at a charge of +3, and so small an ion may lie lower at one. Only the nearest neighbours are listed, so longer bonds may be left out.", "In r²SCAN+rVV10 the crystal's bands meet or nearly do, so its step to the valence-band top is rough.", "The remaining notes are on the crystal's structure and ground state.", "The ground state's bands, in r²SCAN+rVV10, touch or overlap only slightly, and that functional can close a real gap."]}, "run_times": {"this_property": ["Our DFT code, r²SCAN single point, 2 runs (5 atoms): 6 s (5×5×5 k-mesh) and 9 s (686 k-points) on 4 vCPUs (AMD EPYC).", "Our DFT code, r²SCAN single point with band energies, 4 runs (5 atoms): from 5 s (128 k-points, bands at 4 k-points) to 22 s (500 k-points, bands at 204 k-points) on 4 vCPUs (AMD EPYC), summing to 47 s.", "Our DFT code, HSE06 single point (5 atoms, 108 k-points): 8 s on 16 vCPUs (AMD EPYC).", "Our DFT code, HSE06 single point with band energies, 3 runs (5 atoms, 108 k-points, bands at 2 k-points): 16 to 23 s each on 16 vCPUs (AMD EPYC), summing to 59 s.", "Our DFT code, r²SCAN DFPT permittivity and Born charges with their ground state (5 atoms, 54 k-points): 31 s on 4 vCPUs (AMD EPYC).", "Our DFT code, r²SCAN DFPT Γ-point phonons with their ground state (5 atoms, 54 k-points): 1.8 min on 4 vCPUs (AMD EPYC).", "pydefect, finite-size charge corrections, 25 runs: 2 to 4 s each on 4 vCPUs, summing to 57 s.", "Its runs, timed or not, include those on the perfect crystal, and the semilocal search for the defect's structures."]}}